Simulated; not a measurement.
{"formula": "Fe3W4N8", "space_group": "C2/m", "property": "relaxed structure and formation energy", "method": {"name": "r²SCAN", "program": "our DFT code", "known_error": "On magnetic metals in our tests, it missed measured formation enthalpies by 0.08 eV per atom and volumes by 2% on average. Its competing phases and elements may have used any of our builds. Put on one zero, their energies agreed within 0.13 meV per atom in nine of ten, but about one magnetic run in fifty ended in another state."}, "notes": ["A learned potential took the relaxation's first steps, and DFT finished it. No distortion of lower symmetry was looked for, except any that an order of spins or orbitals brings, so the crystal may be unstable against one.", "The values with spin–orbit coupling rest on a further run, with no atom moved and the spins started along c. All the others leave it out. In our tests on six compounds, our DFT code and VASP differed by 0.01 eV per atom on average in the coupling's effect on the formation energy.", "The hull is built from a list of measured and predicted phases of these elements, in the same method. Most of those were relaxed by a learned potential and then loosely by DFT, which in a few left the potential's cell as it was.", "In our tests the cohesive energies of 22 transition metals missed by 0.4 eV per atom on average, and a compound carries its elements' errors in proportion.", "The states at the Fermi level are averaged over about 0.1 eV.", "A label such as Fe1 counts that element's sites, in the structure's order.", "Our list of phases has no other structure of this formula, so none was compared.", "r²SCAN can give a metal moments that are too large, or that the real one lacks, and can choose the wrong order."], "values": {"formation_energy_eV_per_atom": -0.388, "energy_above_hull_meV_per_atom": 34, "cohesive_energy_eV_per_atom": 6.0, "band_gap_eV": 0.0, "states_at_fermi_level_per_eV_per_atom": 0.27, "unenhanced_sommerfeld_coefficient_mJ_per_K2_per_mol_of_atoms": 0.64, "density_g_per_cm3": 10.99, "volume_Å3_per_atom": 10.23, "magnetic_order": "ferrimagnetic", "kind_of_order_is_decided_in_this_method": true, "net_moment_μB_per_formula_unit": 3.89, "formation_energy_with_spin_orbit_eV_per_atom": -0.37, "band_gap_with_spin_orbit_eV": 0.0, "states_at_fermi_level_with_spin_orbit_per_eV_per_atom": 0.28, "dimensions_of_bonding": 3, "is_polar": false, "nearest_neighbours_Å": {"Fe–N": 2.03, "W–N": 2.05}, "neighbours": {"Fe1": "6 N (2 at 2.03 and 4 at 2.18 Å), 2 W at 2.67 Å and 2 Fe at 2.88 Å [FeN₆ octahedron, angles 83 to 97°]", "Fe2": "6 N at 2.14 to 2.23 Å, 2 W at 2.72 and 2.77 Å and 6 Fe (2 at 2.86, 2 at 2.88 and 2 at 2.89 Å) [FeN₆ octahedron, angles 82 to 98°]", "W1": "6 N (1 at 2.06, 3 at 2.09 and 2 at 2.10 Å), 2 Fe at 2.67 and 2.72 Å and 6 W (2 at 2.86, 2 at 2.88 and 2 at 2.89 Å) [WN₆ trigonal prism]", "W2": "6 N at 2.05 to 2.16 Å, 1 Fe at 2.77 Å and 6 W (2 at 2.86, 2 at 2.88 and 2 at 2.89 Å) [WN₆ trigonal prism]", "N1": "1 Fe at 2.03 Å and 3 W (2 at 2.05 and 1 at 2.06 Å)", "N2 and N3": "3 W at 2.09 to 2.16 Å and 3 Fe at 2.14 to 2.23 Å", "N4": "3 W (1 at 2.08 and 2 at 2.09 Å) and 2 Fe at 2.18 Å"}, "lowest_mixture_of_other_formulas": [{"formula": "FeWN2", "space_group": "P6_3/mmc", "share_of_atoms": 0.533, "formation_energy_eV_per_atom": -0.403, "structure_is_from": "the Materials Project"}, {"formula": "W2N3", "space_group": "Cm", "share_of_atoms": 0.333, "formation_energy_eV_per_atom": -0.562, "structure_is_from": "the Materials Project"}, {"formula": "FeN", "space_group": "F-43m", "share_of_atoms": 0.133, "formation_energy_eV_per_atom": -0.15, "structure_is_from": "the Materials Project"}], "energy_above_that_mixture_meV_per_atom": 34}, "structure": {"cell": {"a": 21.871, "b": 2.884, "c": 4.971, "beta": 101.86}, "sites": [["Fe", "2a", 0, 0, 0], ["Fe", "4i", 0.2516, 0, 0.2529], ["W", "4i", 0.1245, 0, 0.134], ["W", "4i", 0.381, 0, 0.3683], ["N", "4i", 0.0641, 0, 0.7562], ["N", "4i", 0.1833, 0, 0.8518], ["N", "4i", 0.316, 0, 0.6417], ["N", "4i", 0.4362, 0, 0.7632]], "relaxed_in": "r²SCAN", "before_relaxation": {"source": "a calculated one from the Materials Project", "space_group": "C2/m", "cell": {"a": 21.399, "b": 2.872, "c": 5, "beta": 101.99}, "sites": [["Fe", "2a", 0, 0, 0], ["Fe", "4i", 0.2524, 0, 0.2756], ["W", "4i", 0.1231, 0, 0.1242], ["W", "4i", 0.3838, 0, 0.3766], ["N", "4i", 0.0598, 0, 0.7524], ["N", "4i", 0.1826, 0, 0.841], ["N", "4i", 0.3165, 0, 0.6485], ["N", "4i", 0.4412, 0, 0.7748]]}}, "notes_on_the_results": {"notes": ["Through its 6 N, Fe1 shares faces with 2 W, edges with 2 Fe, and corners with 12 W. Through its 6 N, Fe2 shares faces with 2 W, edges with 6 Fe, and corners with 12 W. Through its 6 N, W1 shares faces with 2 Fe, edges with 6 W, and corners with 8 Fe. Through its 6 N, W2 shares a face with 1 Fe, edges with 6 W, and corners with 10 Fe.", "The formation energy is relative to ferromagnetic bcc Fe, bcc W and N₂ molecules.", "Its electrons could fill whole bands, but these overlap the next by at least 0.70 eV."]}, "run_times": {"relaxation_and_ground_state": ["The learned potential PET-OMat, first guess at the structure, which DFT may not use (15 atoms): 10 s on 4 vCPUs (Intel Xeon).", "Our DFT code, r²SCAN single point (15 atoms, 64 k-points, spin-polarised): 4.5 min on 4 vCPUs (Intel Xeon).", "Our DFT code, r²SCAN single point, 5 runs (spin-polarised, light settings): from 39 s (30 atoms, 120 k-points) to 67 s (30 atoms, 144 k-points) on 16 vCPUs, summing to 4.5 min.", "Our DFT code, r²SCAN relaxation, 9 runs (spin-polarised): from 38 s (15 atoms, 320 k-points, 8 steps) to 11 min (30 atoms, 160 k-points, 13 steps) on 16 vCPUs, summing to 26 min.", "Our DFT code, r²SCAN single point (15 atoms, 240 k-points, light settings): 48 s on 4 vCPUs (Intel Xeon).", "Our DFT code, r²SCAN single point, 26 runs (spin-polarised): from 10 s (15 atoms, 192 k-points, light settings) to 99 s (30 atoms, 144 k-points, light settings) on 16 vCPUs, summing to 14 min.", "Our DFT code, r²SCAN single point with band energies (15 atoms, 640 k-points, bands at 463 k-points, spin-polarised): 2.2 min on 16 vCPUs (Intel Xeon).", "Our DFT code, r²SCAN single point with density of states (15 atoms, 120 k-points, 960-point k-mesh for the density of states, spin-polarised): 24 s on 16 vCPUs (Intel Xeon).", "Our DFT code, r²SCAN+SOC single point with density of states (15 atoms, 120 k-points, 960-point k-mesh for the density of states): 1.7 min on 16 vCPUs (Intel Xeon).", "Together these used 13 vCPU-hours."]}}